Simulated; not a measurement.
{"formula": "BaSn", "space_group": "Cmcm", "property": "Raman spectrum", "method": {"name": "harmonic modes at Γ, from force constants by perturbation theory in r²SCAN", "program": "The DFT code, with our own scripts for the modes and their symmetries", "known_error": "In our tests on 8 metals, half of 23 measured Raman lines were met within 2.1%, but three were 13 to 15% off."}, "notes": ["The lines' areas aren't calculated.", "The k-points can move a metal's low modes far: in our tests a denser mesh raised one by half in one metal, and made a large imaginary one real in another.", "The values leave out spin–orbit coupling."], "caution": "Some of these results are doubtful; see the notes after them.", "structure": {"cell": {"a": 5.374, "b": 12.63, "c": 4.708}, "sites": [["Ba", "4c", 0, 0.1344, 0.25], ["Sn", "4c", 0, 0.4274, 0.25]], "relaxed_in": "r²SCAN", "starting_structure": "a measured one from the Crystallography Open Database"}, "values": {"lines_allowed_by_symmetry": 6, "strongest_line_cm-1": null, "strongest_line_percent_of_area": null, "strongest_line_efficiency_1e-9_per_cm_per_sr": null, "total_efficiency_1e-9_per_cm_per_sr": null, "lines": [{"frequency_cm-1": 58, "symmetry": "B1g", "kinetic_energy_and_motion": "Sn 63%, Ba 37%"}, {"frequency_cm-1": 69, "symmetry": "B3g", "kinetic_energy_and_motion": "Ba 95%"}, {"frequency_cm-1": 82, "symmetry": "Ag", "kinetic_energy_and_motion": "Ba 97%"}, {"frequency_cm-1": 95, "symmetry": "B1g", "kinetic_energy_and_motion": "Ba 63%, Sn 37%"}, {"frequency_cm-1": 139, "symmetry": "B3g", "kinetic_energy_and_motion": "Sn 95%"}, {"frequency_cm-1": 140, "symmetry": "Ag", "kinetic_energy_and_motion": "Sn 97%"}], "optical_modes_by_where_symmetry_allows_them": {"Raman": "2Ag + 2B1g + 2B3g", "infrared": "B1u + B2u + B3u"}}, "ground_state": {"method": "r²SCAN", "program": "dft", "energy_above_hull_meV_per_atom": 0, "magnetic_order": "none"}, "notes_on_the_results": {"notes": ["In r²SCAN the crystal has no gap, so any laser would be in resonance.", "A separate calculation of its harmonic spectrum, by frozen waves, found no imaginary mode at its own wavevectors."]}, "run_times": {"this_property": ["r²SCAN DFPT Γ-point phonons with their ground state (4 atoms, 1,296 k-points): 4.5 min on 16 vCPUs (AMD EPYC)."]}}